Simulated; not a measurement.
{"formula": "Na2SrPbBr6", "space_group": "R3", "property": "refractive index and optical absorption", "method": {"name": "r²SCAN with spin–orbit coupling, by independent particles, with the shift that would give HSE06's gap without the coupling, and without excitons, local fields or phonons", "program": "dft", "known_error": "In our tests it missed 15 measured gaps of compounds of Tl, Pb or Bi by 0.4 eV on average, mostly too low, and eight refractive indices were 4% too high."}, "notes": ["Each transition is smeared by 0.1 eV, which limits how well an onset is placed.", "In our tests on five halides of Tl or Pb, HSE06's gap with the coupling was 0.4 to 1.0 eV narrower than the measured one.", "The remaining notes are on the crystal's structure and ground state.", "Without spin–orbit coupling, the gap in r²SCAN+rVV10 of a halide of Tl or Pb is typically about 10% too narrow.", "With spin–orbit coupling a gap in r²SCAN+rVV10 is usually too narrow, so it needn't be nearer the real one than the gap without."], "values": {"refractive_index_at_long_wavelengths": 1.87, "electronic_permittivity": 3.51, "refractive_index_at_589_nm": 1.94, "refractive_index_at_589_nm_by_polarisation": {"across c": 1.95, "along c": 1.92}, "birefringence_at_long_wavelengths": 0.021, "birefringence_at_589_nm": 0.024, "abbe_number": 17, "onset_of_direct_absorption_at_1_per_μm_eV": 4.02, "onset_above_band_gap_eV": 0.02, "onset_of_direct_absorption_at_10_per_μm_eV": 4.02, "direct_absorption_at_589_nm_per_μm": 0, "efficiency_of_an_ideal_solar_cell_0.5_μm_thick_by_direct_absorption_percent": 0.0}, "structure": {"cell": {"a": 7.502, "c": 20.097}, "sites": [["Na", "3a", 0, 0, 0], ["Na", "3a", 0, 0, 0.4994], ["Sr", "3a", 0, 0, 0.1973], ["Pb", "3a", 0, 0, 0.6964], ["Br", "9b", 0.019, 0.3136, 0.596], ["Br", "9b", 0.0189, 0.7041, 0.0954]], "relaxed_in": "r²SCAN+rVV10", "starting_structure": "a calculated one from the Alexandria database"}, "ground_state": {"method": "r²SCAN+rVV10", "program": "dft", "energy_above_hull_meV_per_atom": 36, "magnetic_order": "none"}, "notes_on_the_results": {"notes": ["Every transition is moved up by 0.46 eV, which without the coupling would make the least direct gap 4.83 eV, as in HSE06. The coupling narrows r²SCAN's least direct gap by 0.81 eV, to 3.56 eV, which the shift makes 4.02 eV. It narrows r²SCAN's band gap by 0.79 eV, and the same change turns the 4.78 eV in HSE06 into 3.99 eV.", "Up to 11 eV, the mean ε₂, smoothed by 0.1 eV, has 5 peaks, of which the lowest in energy and the most prominent are 3.4 at 4.2 eV, 3.7 at 5.6 eV, 4.1 at 6.5 eV and 2.9 at 7.8 eV.", "Without the coupling, by the same functional and shift, absorption would reach 1 per μm at 4.83 eV, which is 0.05 eV above its band gap of 4.78 eV; the index at 589 nm would be 1.90; the Abbe number would be 22.2; a film's efficiency would be 0.0%."]}, "run_times": {"this_property": ["r²SCAN single point, 2 runs (10 atoms): 7 s (3×3×3 k-mesh) and 14 s (5×5×5 k-mesh) on 4 vCPUs (Intel Xeon).", "r²SCAN single point with band energies, 2 runs (10 atoms, 3×3×3 k-mesh): 17 s (bands at 18 k-points) and 35 s (bands at 52 k-points) on 4 vCPUs (Intel Xeon).", "HSE06 single point with band energies (10 atoms, 16 k-points, bands at 4 k-points): 37 s on 16 vCPUs (Intel Xeon).", "r²SCAN+SOC single point with band energies (10 atoms, 3×3×3 k-mesh, with a search for the band edges over many further k-points): 11 s on 16 vCPUs (Intel Xeon).", "r²SCAN+SOC single point with independent-particle optics (10 atoms, 4×4×4 k-mesh, 12×12×12 k-mesh for the optics, 208 bands): 8.6 min on 16 vCPUs (Intel Xeon).", "r²SCAN single point with independent-particle optics (10 atoms, 4×4×4 k-mesh, 12×12×12 k-mesh for the optics, 104 bands): 1.9 min on 16 vCPUs (AMD EPYC).", "r²SCAN single point with independent-particle optics (10 atoms, 4×4×4 k-mesh, 104 bands, k·p interpolation between the k-points): 44 s on 4 vCPUs (Intel Xeon).", "Together these used 3.2 vCPU-hours."]}}